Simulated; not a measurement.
{"formula": "La3PtSe2", "space_group": "Immm", "property": "orbital make-up of the electronic states", "method": {"name": "r²SCAN+rVV10, with Löwdin's projections of the states", "program": "our DFT code", "known_error": "In our tests on 61 crystals, our DFT code and VASP agreed within 0.05 eV on a centre and 1 point on a share nine times in ten, but another choice of orbitals often changes a share by 10 to 60% of itself, and typically moves a centre by 0.1 eV, or by 0.3 for an early metal's d and 0.7 for a metal's p."}, "notes": ["Our DFT code projects the states on free atoms' orbitals, made orthogonal by Löwdin's method, and our own script averages over energy, so counts and shares are approximate.", "A shell's centre is the mean energy of the middle 80% of its filled states, over all its element's atoms, and its marks are the means around their 10% and 90% points. Its count includes its share of the bonds, so a formally empty shell has one too.", "Energies are from the Fermi level, and states are counted down to −12 eV, or −17 for La 5d and Se 4p. A shell may have gaps between its marks, so its centre is a mean and needn't be a level. Weight in a distant band can pull a mark far out, and the centre too.", "Densities of states are of both spins, and are converged to about 5%, except beside narrow peaks and in dips. Those at the Fermi level are averaged over about 0.1 eV, so beside a steep edge they take in its tail.", "The rest of the states lies in shells that aren't named, such as most elements' outer s, or in no orbital, as between the atoms. Most metals' empty p shells aren't projected on, so their neighbours' counts and shares take in part of that weight.", "The d shell of La is wide enough to take in part of the neighbours' states, so its weight in the filled states and at the Fermi level can be too high.", "The f shell of La is empty in the free atom, so its count is mixed in from other states, and its weight in the filled states and at the Fermi level depends much on the projection.", "These states are calculated without spin–orbit coupling, which would split Pt 5d and Se 4p."], "values": {"filled_shells": {"La 5d": {"electrons_per_atom": 2.0, "centre_eV": -2.83, "lower_mark_eV": null, "upper_mark_eV": -0.2}, "La 4f": {"electrons_per_atom": 0.2, "centre_eV": -2.72, "lower_mark_eV": -4.1, "upper_mark_eV": -0.2}, "Pt 5d": {"electrons_per_atom": 8.8, "centre_eV": -3.69, "lower_mark_eV": -4.3, "upper_mark_eV": -3.2}, "Se 4p": {"electrons_per_atom": 4.5, "centre_eV": -3.95, "lower_mark_eV": -4.8, "upper_mark_eV": -3.1}}, "states_at_the_fermi_level_per_eV_per_atom": 0.82, "mean_states_per_eV_per_atom_in_ranges_from_the_fermi_level": {"−1.5 to 0 eV": 0.33, "−0.3 to 0 eV": 0.86, "0 to 0.3 eV": 0.78, "0 to 1.5 eV": 0.78}, "shares_at_the_fermi_level_percent": {"La 5d": 71, "La 4f": 7, "Pt 5d": 3, "Se 4p": 3, "the rest": 16}, "states_at_the_fermi_level_per_eV_per_atom_of_its_element": {"La 5d": 1.18, "La 4f": 0.11, "Pt 5d": 0.16, "Se 4p": 0.077}}, "structure": {"cell": {"a": 4.164, "b": 6.237, "c": 13.118}, "sites": [["La", "2a", 0, 0, 0], ["La", "4i", 0, 0, 0.3469], ["Pt", "2d", 0.5, 0, 0.5], ["Se", "4j", 0.5, 0, 0.1712]], "relaxed_in": "r²SCAN+rVV10", "starting_structure": "a calculated one from the Alexandria database"}, "ground_state": {"method": "r²SCAN+rVV10", "program": "our DFT code", "energy_above_hull_meV_per_atom": 45, "magnetic_order": "none"}, "notes_on_the_results": {"notes": ["Part of La 5d lies far down, among the s bands, which pull its lower mark down to −6.7 eV, so that isn't given as a value.", "Within 1.5 eV of the Fermi level the density of states, per eV and atom and averaged over about 0.1 eV, is highest (1.63) at the upper end of that range. Unaveraged, it is under 0.002, as in a gap or a very light band, from about −2.67 to −0.97 eV."]}, "run_times": {"this_property": ["Our DFT code, r²SCAN+rVV10 single point with density of states (6 atoms, 9×9×9 k-mesh, 17×17×17 k-mesh for the density of states): 43 s on 16 vCPUs (AMD EPYC)."]}}